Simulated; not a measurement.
{"formula": "Sr9In4N", "space_group": "I4/m", "property": "magnetic moments under pressure", "method": {"name": "r²SCAN, from cells of slightly less and more volume with the shape and atoms relaxed, at 0 K", "program": "dft", "known_error": "In our tests of r²SCAN on three strongly magnetic metals, the net moment's fall with pressure was within 12% of the measured one in two of them, but three times too small in YFe₂, and in 29 crystals whose d ln m/d ln V was 1 or more, another meta-GGA found no magnetic order in half, and typically differed by a factor of two in the rest."}, "caution": "The crystal's structure or ground state is in some doubt; see the notes after the results.", "values": {"log_moment_slope_with_log_volume": 1.43, "hydrostatic_bulk_modulus_GPa": 24.0}, "structure": {"cell": {"a": 13.411, "c": 5.657}, "sites": [["Sr", "2a", 0, 0, 0], ["Sr", "8h", 0.1079, 0.3655, 0], ["Sr", "8h", 0.3335, 0.5885, 0], ["In", "8h", 0.1161, 0.7578, 0], ["N", "2b", 0, 0, 0.5]], "relaxed_in": "r²SCAN", "starting_structure": "a calculated one, made by putting other elements into a structure from the Materials Project or the Crystallography Open Database and relaxing it with the learned potential PET-OMat"}, "ground_state": {"method": "r²SCAN", "program": "dft", "energy_above_hull_meV_per_atom": 26, "magnetic_order": "antiferromagnetic", "kind_of_order_is_decided_in_this_method": false}, "notes_on_the_results": {"notes": ["With 2% less and more volume (steps of 0.02 in ln V), and the shape and atoms relaxed, in the same magnetic order, the pressure changes by +0.50 and −0.46 GPa, which is a bulk modulus of 24.0 GPa. Each 1% of volume changes a by 0.36% and c by 0.28%.", "The integral of the spin density's size, which is 0.22 μB per atom, changes by −2.79% when squeezed and by +2.92% when stretched, so d ln m/d ln V is 1.43.", "The remaining notes are on the crystal's structure and ground state.", "The magnetic order is undecided, since the lowest states are too close to rank with confidence. Only some starts reach its moments, and DFT often gives such a metal moments that the real one lacks, so this one's may not be real."]}, "run_times": {"this_property": ["r²SCAN relaxation in a fixed cell, 5 runs (28 atoms, 90 k-points, spin-polarised): from 70 s (1 step) to 2.4 min (3 steps) on 16 vCPUs, summing to 8.9 min."]}}